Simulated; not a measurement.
{"formula": "Cd3GeCl8", "space_group": "R-3m", "property": "band gap", "method": {"name": "HSE06, without phonons or spin–orbit coupling, but for the values that name the coupling", "program": "dft", "known_error": "In our tests on 31 oxides and halides of Zn, Cd, Ga, In, Ge, Sn or Sb, HSE06's gap was nearly always narrower than the measured one, by 0.55 eV on average."}, "notes": ["HSE06's band edges were sought on its k-mesh, at points where the ground state's bands lie at or near their edges, and where its own levels pointed to a narrower gap. So a place that symmetry doesn't fix is usually taken from those bands, and is only rough.", "Coordinates of k are in the reciprocal axes of the conventional cell."], "values": {"band_gap_eV": 3.81, "gap_type": "indirect", "valence_top_at": "near k = (0.26, 0.48, 0.44)", "conduction_bottom_at": "Γ", "least_direct_gap_eV": 4.62, "least_direct_gap_at": "zone-boundary point k = (0, 0, 1.5)", "band_gap_with_spin_orbit_eV": 3.81}, "structure": {"cell": {"a": 7.699, "c": 17.469}, "sites": [["Cd", "9d", 0.5, 0, 0.5], ["Ge", "3b", 0, 0, 0.5], ["Cl", "6c", 0, 0, 0.2485], ["Cl", "18h", 0.1644, 0.8356, 0.0839]], "relaxed_in": "r²SCAN+rVV10", "starting_structure": "a calculated one from the Alexandria database"}, "ground_state": {"method": "r²SCAN+rVV10", "program": "dft", "energy_above_hull_meV_per_atom": 27, "band_gap_eV": 3.14, "magnetic_order": "none"}, "notes_on_the_results": {"notes": ["Spin–orbit coupling doesn't change the gap in r²SCAN on this structure, and so is taken not to change HSE06's."]}, "run_times": {"this_property": ["HSE06 single point with band energies (12 atoms, 3×3×3 k-mesh, bands at 5 k-points): 18 s on 16 vCPUs (AMD EPYC).", "r²SCAN single point, 2 runs (12 atoms): 9 s (50 k-points) and 13 s (5×5×5 k-mesh) on 4 vCPUs (Intel Xeon).", "r²SCAN single point with band energies, 3 runs (12 atoms, 50 k-points): from 20 s (bands at 21 k-points) to 28 s (bands at 50 k-points) on 4 vCPUs (Intel Xeon), summing to 70 s.", "r²SCAN+SOC single point with band energies (12 atoms, 50 k-points, with a search for the band edges over many further k-points): 17 s on 16 vCPUs (Intel Xeon).", "Together these used 15 vCPU-minutes.", "Of these, the runs added for a study of the band edges with spin–orbit coupling (methods run: r²SCAN, r²SCAN+SOC) used 11 vCPU-minutes.", "A calculation may also rest on runs that weren't added for it."]}}